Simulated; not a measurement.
{"material": "amorphous SiO₂/largely crystalline HfO₂ with an oxide layer of 50% Ag and 50% Ba", "family": "dipole layers between amorphous silica and largely crystalline hafnia", "design": {"dopant": "Ag", "codopant": "Ba", "share": 50}, "added_cations_1e14_per_cm2": {"Ag": 3.63, "Ba": 3.63}, "method": "Learned potentials made this structure. NEP89 quenched the two films, and PET-MAD relaxed them, and then, with every mass set to 25 u, melted the middle of the stack at 5000 K, held it at 3200 K for 4.5 ps, cooled it to 1400 K in 9 ps and then to 100 K, and relaxed it. r²SCAN at 500 eV (PAW, Γ point, dipole correction) then relaxed it for up to 12 steps, towards 0.12 eV/Å. Atoms tagged 0 stayed where the potentials put them, and those tagged 2 moved as one body. The undoped stacks' and crystalline oxides' values were calculated beforehand in the DFT code, with the same PAW files. A threshold shift is the vacuum step of a blank, which is the same stack with a layer of HfO₂, less this stack's.", "check_against_measurements": "This method missed its check: for six elements, differences between mean shifts were 0.32 V off, where 0.25 was allowed and predicting no change gives 0.44. That supports a large change's direction, and not its size. The other quantities are unchecked. No measured shift was compared for Ag. No measured shift was compared for Ba.", "limits": "There is no silicon channel, gate metal or fixed charge, and the layer was put at the interface by hand. The potentials have no explicit long-range electrostatics. PET-MAD's energies favour large dipoles more than r²SCAN's do, so it probably exaggerates differences between layers. The slab's free faces can set its gap. The melt's height is fixed by an assumed volume for each oxide, which the added thickness mostly repeats.", "note": "This is one small glass. Its step scatters from glass to glass by 0.6 to 1.2 V, depending on the layer, so only the mean of many is a prediction. A state's shares are as the DFT code divides it among the atoms, and another division would give other shares.", "zero_of_the_shifts": "The blank only adds HfO₂ to HfO₂, which should shift nothing, yet its vacuum step lies 0.26 ± 0.05 V from that of the stack with no layer, for an unknown cause. So the zero of these shifts is unsure by about that much, and those from the blank were mostly more negative than the measured ones.", "threshold_shift_of_all_cells_V": {"mean": -1.157, "standard_error": 0.089, "cells": 121, "mean_from_the_stack_with_no_layer": -0.899}, "r2SCAN": {"vacuum_step_hafnia_less_silica_eV": 0.488, "slab_gap_eV": 2.517, "highest_filled_state_shares": {"O": 0.47, "Si": 0.0, "Hf": 0.04, "Ba": 0.0, "Ag": 0.49}, "lowest_empty_state_shares": {"O": 0.57, "Si": 0.15, "Hf": 0.02, "Ba": 0.01, "Ag": 0.24}, "threshold_shift_V": -2.191, "largest_force_left_eV_per_angstrom": 0.106, "dopants": {"Ag": {"effective_coordination_number": 3.87, "oxygen_bond_angstrom": 2.349, "share_of_its_oxygens_on_Si": 0.61, "share_of_its_oxygens_on_Hf": 0.44}, "Ba": {"effective_coordination_number": 5.22, "oxygen_bond_angstrom": 2.705, "share_of_its_oxygens_on_Si": 0.33, "share_of_its_oxygens_on_Hf": 0.71}}, "Si_O_Si_bridges": 45, "oxygens_on_one_Si": 6, "O_O_bonds": 0}, "structure_from_the_learned_potentials": {"cell_angstrom": [10.5, 10.5, 29.0], "elements": "O O O O O Si Si Si Si O Si Si O O O O O O O O Si Si O O Si Si O O O O Si O O Si Si O O Si O O Si Si Si Si O Si O O O O O O Si Si O O O Si O O O O O Si O O O O O Si O O Hf O Hf Hf Hf Hf O O O O O O O O O O O Hf O O O O O O O O O O O O O O Hf Hf Hf O O O O O Hf Hf Hf O O O O O Hf Hf Hf Hf Hf Hf O Hf O Hf Hf O O O O O Hf Hf O O Hf O O O Ba Ag O O O Ba O O Ag O Ag Ba Ba Ag", "tags": "01101001111001001110010101100011110000111111101110000111000000000011100122111121112121122122212112121221121221212121121212212222112211112122211211111111111111", "positions_angstrom": [[1.5, 6.109, 8.655], [9.218, 1.721, 12.099], [10.455, 9.917, 11.916], [9.453, 1.032, 5.328], [9.738, 6.017, 9.948], [4.208, 8.184, 6.333], [9.647, 2.476, 6.123], [10.187, 5.752, 11.535], [0.524, 8.417, 11.745], [4.27, 9.626, 10.953], [7.138, 4.216, 9.575], [3.072, 6.487, 8.522], [7.533, 4.379, 8.025], [2.927, 7.026, 14.851], [8.498, 3.562, 5.71], [2.8, 2.696, 7.647], [2.532, 1.104, 10.094], [0.442, 3.131, 10.626], [6.923, 6.059, 13.306], [9.347, 2.106, 7.686], [7.524, 4.675, 6.438], [9.441, 3.089, 11.266], [7.769, 8.031, 7.767], [3.494, 9.647, 14.19], [6.704, 9.218, 7.797], [0.211, 6.976, 9.028], [9.982, 7.208, 12.239], [3.265, 4.152, 5.563], [8.193, 6.123, 6.054], [9.105, 8.671, 5.527], [1.749, 3.791, 11.403], [3.105, 3.82, 10.468], [9.282, 0.514, 9.804], [4.632, 3.471, 10.904], [9.963, 10.041, 5.84], [0.976, 9.902, 5.32], [5.645, 8.907, 6.612], [2.952, 1.328, 8.512], [4.725, 1.856, 11.329], [1.262, 5.368, 11.599], [6.175, 5.884, 11.936], [4.845, 8.196, 10.33], [9.121, 0.231, 11.403], [2.423, 8.41, 14.258], [8.237, 3.212, 10.199], [2.338, 2.895, 6.091], [5.108, 4.594, 12.0], [3.767, 7.032, 9.916], [7.04, 5.561, 10.526], [3.351, 7.867, 7.686], [0.69, 3.065, 5.959], [9.98, 10.101, 7.462], [4.397, 5.188, 6.201], [4.119, 0.646, 10.407], [5.889, 8.759, 9.192], [5.594, 7.422, 11.567], [5.934, 4.643, 5.998], [2.359, 10.478, 5.935], [3.961, 5.355, 7.77], [3.424, 9.337, 5.513], [2.252, 0.192, 7.568], [2.692, 1.472, 5.341], [4.458, 0.77, 8.776], [8.807, 7.499, 6.66], [10.143, 7.243, 7.523], [4.354, 6.725, 5.586], [0.658, 8.154, 10.097], [9.35, 4.495, 12.161], [5.647, 3.578, 9.643], [9.003, 0.622, 8.243], [7.481, 0.161, 7.814], [1.805, 8.29, 12.701], [3.954, 4.982, 23.251], [5.104, 3.231, 23.676], [7.891, 8.497, 19.426], [5.558, 1.704, 15.679], [2.265, 8.652, 19.282], [0.064, 6.338, 18.171], [10.354, 3.241, 23.68], [1.427, 10.237, 20.1], [4.268, 4.753, 18.806], [6.772, 3.407, 19.987], [2.662, 3.239, 23.626], [9.375, 9.204, 18.277], [5.425, 4.982, 21.862], [1.523, 4.903, 17.736], [9.195, 6.799, 19.538], [5.424, 8.484, 21.859], [10.351, 10.24, 23.675], [2.812, 0.296, 15.926], [7.909, 10.238, 23.625], [7.951, 8.488, 21.668], [5.426, 1.486, 21.857], [3.693, 1.776, 14.882], [2.66, 10.236, 23.622], [6.653, 8.766, 17.858], [4.73, 10.411, 16.462], [2.704, 1.491, 21.667], [5.279, 3.605, 16.265], [2.702, 8.49, 21.663], [8.846, 9.546, 15.211], [5.102, 10.235, 23.672], [5.099, 6.733, 23.674], [6.877, 4.913, 17.828], [5.61, 3.264, 18.336], [1.29, 10.241, 22.149], [2.151, 1.338, 19.073], [7.953, 4.987, 21.67], [10.35, 6.737, 23.676], [1.6, 6.667, 19.917], [7.908, 6.741, 23.625], [6.889, 1.376, 14.395], [6.543, 3.235, 22.15], [0.285, 3.12, 17.461], [1.293, 3.241, 22.151], [6.764, 10.18, 20.01], [6.707, 6.771, 19.959], [7.954, 1.49, 21.669], [9.629, 6.859, 16.482], [7.912, 3.238, 23.627], [2.528, 4.875, 19.568], [3.952, 8.484, 23.248], [9.203, 8.488, 23.253], [7.89, 5.125, 19.53], [6.539, 6.734, 22.151], [9.206, 4.987, 23.254], [2.658, 6.74, 23.618], [3.958, 1.484, 23.251], [2.377, 10.218, 17.817], [10.106, 8.817, 16.468], [6.541, 10.236, 22.15], [0.174, 8.49, 21.863], [6.461, 1.53, 17.581], [9.546, 4.464, 18.453], [4.188, 8.771, 19.008], [4.224, 1.627, 18.941], [9.206, 1.49, 23.254], [5.449, 10.35, 18.456], [0.176, 1.493, 21.863], [2.703, 4.984, 21.665], [1.288, 6.738, 22.147], [1.28, 7.88, 17.704], [2.092, 2.162, 17.029], [0.174, 4.989, 21.861], [5.089, 6.859, 17.431], [8.027, 7.948, 10.474], [9.913, 3.118, 15.74], [1.611, 3.198, 19.939], [0.088, 1.522, 18.526], [6.669, 9.299, 13.848], [2.052, 3.131, 12.811], [1.34, 9.288, 15.274], [9.174, 1.156, 15.294], [7.824, 9.865, 11.681], [2.385, 0.906, 12.942], [2.848, 4.277, 15.006], [8.001, 4.755, 15.297], [8.843, 1.166, 19.674]]}, "structure_after_r2SCAN": {"cell_angstrom": [10.5, 10.5, 29.0], "elements": "O O O O O Si Si Si Si O Si Si O O O O O O O O Si Si O O Si Si O O O O Si O O Si Si O O Si O O Si Si Si Si O Si O O O O O O Si Si O O O Si O O O O O Si O O O O O Si O O Hf O Hf Hf Hf Hf O O O O O O O O O O O Hf O O O O O O O O O O O O O O Hf Hf Hf O O O O O Hf Hf Hf O O O O O Hf Hf Hf Hf Hf Hf O Hf O Hf Hf O O O O O Hf Hf O O Hf O O O Ba Ag O O O Ba O O Ag O Ag Ba Ba Ag", "tags": "01101001111001001110010101100011110000111111101110000111000000000011100122111121112121122122212112121221121221212121121212212222112211112122211211111111111111", "positions_angstrom": [[1.5, 6.109, 8.655], [9.245, 1.688, 12.048], [10.45, 9.876, 11.894], [9.453, 1.032, 5.328], [9.703, 5.972, 9.894], [4.208, 8.184, 6.333], [9.647, 2.476, 6.123], [10.146, 5.714, 11.483], [0.48, 8.367, 11.689], [4.252, 9.627, 10.912], [7.096, 4.194, 9.561], [3.072, 6.487, 8.522], [7.533, 4.379, 8.025], [3.212, 7.099, 14.626], [8.498, 3.562, 5.71], [2.8, 2.696, 7.647], [2.518, 1.1, 10.081], [0.377, 3.136, 10.489], [6.875, 6.059, 13.26], [9.347, 2.106, 7.686], [7.524, 4.675, 6.438], [9.41, 3.049, 11.203], [7.769, 8.031, 7.767], [3.507, 9.69, 13.753], [6.704, 9.218, 7.797], [0.189, 6.944, 9.014], [9.929, 7.166, 12.184], [3.265, 4.152, 5.563], [8.193, 6.123, 6.054], [9.105, 8.671, 5.527], [1.686, 3.768, 11.289], [3.058, 3.822, 10.379], [9.303, 0.501, 9.79], [4.579, 3.482, 10.847], [9.963, 10.041, 5.84], [0.976, 9.902, 5.32], [5.645, 8.907, 6.612], [2.952, 1.328, 8.512], [4.703, 1.886, 11.293], [1.22, 5.342, 11.52], [6.126, 5.882, 11.895], [4.829, 8.207, 10.311], [9.106, 0.188, 11.387], [2.542, 8.398, 13.995], [8.16, 3.157, 10.186], [2.338, 2.895, 6.091], [5.034, 4.617, 11.938], [3.759, 7.031, 9.907], [7.008, 5.543, 10.5], [3.351, 7.867, 7.686], [0.69, 3.065, 5.959], [9.98, 10.101, 7.462], [4.397, 5.188, 6.201], [4.11, 0.653, 10.411], [5.878, 8.751, 9.171], [5.585, 7.426, 11.527], [5.934, 4.643, 5.998], [2.359, 10.478, 5.935], [3.961, 5.355, 7.77], [3.424, 9.337, 5.513], [2.252, 0.192, 7.568], [2.692, 1.472, 5.341], [4.458, 0.77, 8.776], [8.807, 7.499, 6.66], [10.143, 7.243, 7.523], [4.354, 6.725, 5.586], [0.58, 8.151, 10.04], [9.318, 4.452, 12.103], [5.594, 3.59, 9.585], [9.003, 0.622, 8.243], [7.481, 0.161, 7.814], [1.818, 8.13, 12.514], [4.013, 4.897, 22.774], [5.163, 3.146, 23.199], [7.911, 8.412, 18.961], [5.672, 1.665, 15.213], [2.397, 8.555, 18.87], [0.158, 6.27, 17.732], [10.413, 3.156, 23.203], [1.518, 10.138, 19.638], [4.331, 4.628, 18.298], [6.864, 3.321, 19.522], [2.721, 3.154, 23.15], [9.369, 9.203, 17.85], [5.483, 4.898, 21.385], [1.616, 4.843, 17.275], [9.266, 6.737, 19.059], [5.482, 8.399, 21.383], [10.409, 10.155, 23.198], [2.916, 0.307, 15.563], [7.967, 10.154, 23.148], [8.009, 8.403, 21.191], [5.484, 1.401, 21.38], [3.797, 1.76, 14.47], [2.718, 10.151, 23.146], [6.71, 8.68, 17.334], [4.867, 10.342, 15.945], [2.762, 1.406, 21.19], [5.443, 3.568, 15.8], [2.76, 8.405, 21.186], [8.965, 9.47, 14.751], [5.16, 10.15, 23.195], [5.158, 6.648, 23.198], [6.961, 4.847, 17.402], [5.716, 3.159, 17.893], [1.348, 10.156, 21.672], [2.286, 1.261, 18.717], [8.011, 4.902, 21.193], [10.409, 6.652, 23.199], [1.68, 6.575, 19.448], [7.966, 6.656, 23.149], [6.992, 1.288, 13.944], [6.601, 3.15, 21.673], [0.401, 3.02, 17.074], [1.351, 3.156, 21.675], [6.778, 10.079, 19.522], [6.772, 6.678, 19.486], [8.013, 1.405, 21.192], [9.712, 6.824, 16.053], [7.97, 3.153, 23.15], [2.624, 4.799, 19.103], [4.011, 8.399, 22.771], [9.261, 8.403, 22.776], [7.983, 5.051, 19.082], [6.597, 6.65, 21.674], [9.264, 4.902, 22.777], [2.716, 6.655, 23.142], [4.016, 1.4, 22.774], [2.664, 10.171, 17.455], [10.167, 8.787, 16.098], [6.599, 10.151, 21.673], [0.232, 8.405, 21.386], [6.551, 1.444, 17.11], [9.625, 4.393, 17.97], [4.312, 8.583, 18.551], [4.354, 1.564, 18.525], [9.264, 1.405, 22.778], [5.481, 10.233, 17.964], [0.234, 1.408, 21.387], [2.762, 4.9, 21.188], [1.346, 6.654, 21.67], [1.292, 7.894, 17.322], [2.246, 2.117, 16.639], [0.232, 4.904, 21.384], [5.173, 6.734, 16.905], [8.013, 7.901, 10.468], [10.085, 3.022, 15.332], [1.666, 3.138, 19.457], [0.24, 1.366, 18.056], [6.649, 9.133, 13.808], [1.952, 3.069, 12.673], [1.457, 9.254, 14.987], [9.316, 1.075, 14.866], [7.808, 9.812, 11.593], [2.152, 0.854, 12.76], [2.991, 4.213, 14.793], [8.134, 4.644, 15.062], [8.924, 1.083, 19.177]]}, "run_times": ["melt and quench of 2 cells with the learned potential PET-MAD, 64 runs (158 atoms): 1,926 to 5,491 s each on 4 vCPUs (AMD EPYC, Intel Xeon).", "r²SCAN relaxation, 122 runs (158 atoms): 113 to 1,238 s each on 16 vCPUs (AMD EPYC, Intel Xeon).", "HSE06 single point, 3 runs (158 atoms): 436 to 869 s each on 16 vCPUs (AMD EPYC, Intel Xeon)."]}